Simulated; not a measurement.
{"material": "amorphous Si₆₉N₁₆H₁₅ at 2.211 g/cm³", "family": "covalent amorphous films", "design": {"base": "Si", "second": "H", "second_percent": 15, "third": "N", "third_percent": 16, "fourth": null, "fourth_percent": 0, "packing": 92}, "nominal_atomic_percent": {"H": 15.0, "N": 16.0, "Si": 69.0}, "method": "One cell of this glass, which learned potentials quenched from the melt and DFT then relaxed. One cell's values scatter about the glass's. Springs hindered gas molecules from forming while it was hot, and where there is Si they also hinder any O from bonding to C or H. The density is an input. So fast a quench leaves far more dangling bonds than a real film has, and the composition may really crystallise or unmix. VASP then calculated the cells in r²SCAN+rVV10 at one k-point, without spin. A learned potential proposes how the ions follow a strain or a field, and directions in which it slides are pinned. That can leave one cell's modulus a fifth too high. The moduli are Voigt's averages, an upper bound. Neighbours are counted within 0.4 Å of the sum of their covalent radii but not across four-membered rings, and their means are over the atoms other than hydrogen. The mean bond length averages each kind of bond's median, and leaves out bonds to hydrogen. The formation energy is from the elements' crystals and molecules, with no correction. The electrons' responses are plain r²SCAN's. The spectrum is of independent electrons on a finer mesh, with the empty bands raised by HSE06's shift. The index is at 633 nm, from ε∞ in a finite field, with that spectrum's dispersion.", "check_against_measurements": {"summary": "Against measurements on deposited films, at their measured densities, this method's mean error, and its root-mean-square error in a change, were: Young's modulus 15% high and 31% (9 cases, and 4 with no value); index 31% high and 76% (10 cases, and 7 with no value); dielectric constant κ 4% low and 23% (13 cases, and 1 with no value). Over amorphous materials of all sorts, they were 1% high and 2% for 50 bond lengths, and 1% high and 13% for 53 coordination numbers. The index did no better than predicting no change. No formation energy or thermal conductivity was compared.", "properties": {"Young's modulus": {"bar": "missed, with an error in a change of 31%, against a bar of 22% and 143% for predicting no change", "least_change_taken_as_resolved": "37%"}, "dielectric constant κ": {"bar": "missed, with an error in a change of 23%, against a bar of 15% and 40% for predicting no change", "least_change_taken_as_resolved": "27%"}, "mean bond length": {"bar": "missed, with an error in a change of 2.7% among films, against a bar of 2% and 22% for predicting no change", "least_change_taken_as_resolved": "4%"}, "mean coordination number": {"bar": "missed, with an error in a change of 13% (15% among films), against a bar of 10% and 69% for predicting no change", "least_change_taken_as_resolved": "17%"}}, "failed": {"refractive index": "an error in a change of 76%, against a bar of 3.5% and 18% for predicting no change"}}, "atoms_in_the_cell": {"H": 16, "N": 18, "Si": 76}, "density_g_per_cm3": 2.211, "youngs_modulus_gpa": 106.763, "mean_coordination": 3.787, "mean_bond_length_angstrom": 2.182, "formation_energy_ev_per_atom": -0.098, "pressure_gpa": -2.137, "bulk_modulus_gpa": 64.13, "shear_modulus_gpa": 43.664, "failures": [], "structure_from_the_learned_potential": {"cubic_cell_side_angstrom": 12.175, "positions_angstrom": {"H": [[9.153, 6.933, 2.047], [1.645, 3.662, 5.402], [2.409, 4.709, 3.325], [4.854, 1.66, 4.772], [2.141, 2.018, 6.887], [5.394, 4.31, 3.684], [6.645, 12.063, 5.494], [9.429, 0.416, 6.29], [0.564, 12.079, 5.967], [9.191, 7.729, 11.897], [7.82, 8.99, 1.219], [3.031, 4.02, 0.186], [11.356, 10.524, 6.8], [9.036, 0.215, 3.696], [10.184, 10.409, 4.42], [3.659, 11.036, 5.105]], "N": [[6.89, 1.152, 2.524], [11.119, 6.164, 0.598], [6.025, 10.583, 2.231], [5.871, 7.791, 2.53], [5.999, 7.31, 12.034], [5.572, 8.638, 5.187], [4.793, 2.835, 1.605], [1.034, 7.639, 11.386], [3.577, 7.011, 3.916], [7.92, 9.157, 3.859], [4.268, 0.47, 3.145], [3.68, 8.0, 0.453], [1.495, 9.525, 1.22], [5.501, 4.578, 11.588], [8.109, 5.437, 0.195], [6.468, 11.378, 4.766], [4.297, 5.64, 1.729], [1.581, 6.62, 1.778]], "Si": [[0.006, 12.171, 2.66], [1.636, 0.082, 11.296], [5.116, 3.409, 10.314], [9.318, 12.157, 0.554], [0.445, 10.463, 0.134], [1.044, 12.13, 9.065], [10.826, 12.098, 9.092], [1.57, 6.127, 6.607], [5.01, 4.223, 6.611], [8.344, 3.728, 0.561], [7.367, 11.51, 11.569], [0.494, 9.023, 10.409], [9.666, 9.969, 8.815], [4.98, 7.12, 1.234], [11.546, 6.166, 5.682], [9.385, 6.579, 0.63], [12.114, 7.441, 7.597], [5.18, 1.957, 6.175], [12.086, 6.294, 11.297], [6.7, 5.889, 11.397], [0.313, 9.565, 6.721], [7.426, 10.391, 9.523], [10.989, 3.244, 6.992], [3.638, 1.507, 1.854], [4.399, 8.549, 6.465], [5.3, 9.18, 9.406], [4.95, 7.101, 8.278], [8.663, 1.071, 2.543], [6.091, 5.15, 4.693], [6.941, 9.718, 5.195], [4.383, 4.267, 0.725], [5.503, 10.69, 0.556], [6.403, 2.226, 1.212], [4.961, 8.71, 11.629], [0.818, 4.08, 10.665], [11.324, 7.582, 3.851], [4.524, 0.49, 7.878], [3.987, 10.355, 7.9], [8.795, 9.015, 6.783], [1.545, 10.399, 2.744], [9.837, 1.278, 7.438], [6.492, 3.96, 8.426], [6.48, 0.378, 9.216], [1.735, 10.005, 8.512], [0.363, 2.957, 5.131], [2.854, 3.649, 9.495], [2.62, 7.65, 5.229], [8.891, 6.805, 7.861], [3.01, 11.754, 3.975], [9.553, 9.056, 4.495], [0.49, 2.043, 11.844], [9.631, 5.054, 6.318], [9.354, 3.005, 10.547], [11.126, 4.085, 9.211], [9.492, 3.297, 2.662], [0.888, 9.013, 4.508], [5.303, 7.319, 4.08], [10.56, 1.134, 11.138], [1.974, 7.957, 0.67], [12.07, 6.097, 2.101], [10.738, 10.609, 1.556], [10.827, 6.428, 9.253], [5.921, 12.005, 3.215], [6.988, 9.127, 2.418], [5.678, 1.28, 11.276], [1.085, 2.01, 1.905], [3.334, 5.309, 7.913], [3.839, 0.117, 12.121], [2.905, 5.953, 2.723], [8.028, 2.08, 8.738], [11.877, 3.74, 2.957], [0.938, 0.657, 4.727], [6.976, 6.124, 9.027], [7.411, 2.669, 6.375], [8.254, 4.149, 4.675], [2.49, 1.635, 8.286]]}}, "structure_relaxed_by_dft": {"cubic_cell_side_angstrom": 12.175, "positions_angstrom": {"H": [[9.153, 6.942, 2.063], [1.734, 3.636, 5.405], [2.418, 4.678, 3.303], [4.503, 1.6, 4.914], [2.188, 1.966, 6.887], [5.346, 4.298, 3.683], [6.586, 12.073, 5.508], [9.594, 0.291, 6.395], [0.591, 12.111, 6.031], [9.209, 7.753, 11.896], [7.832, 9.004, 1.212], [3.033, 4.019, 0.147], [11.355, 10.599, 6.758], [9.035, 0.211, 3.686], [10.228, 10.419, 4.391], [3.665, 11.032, 5.097]], "N": [[6.874, 1.156, 2.517], [11.114, 6.171, 0.604], [6.012, 10.584, 2.232], [5.884, 7.786, 2.528], [5.973, 7.319, 12.015], [5.57, 8.636, 5.166], [4.811, 2.845, 1.572], [1.005, 7.651, 11.388], [3.576, 7.02, 3.895], [7.924, 9.179, 3.864], [4.252, 0.485, 3.148], [3.664, 8.017, 0.464], [1.461, 9.531, 1.22], [5.516, 4.583, 11.557], [8.106, 5.463, 0.187], [6.441, 11.39, 4.767], [4.291, 5.642, 1.705], [1.575, 6.618, 1.78]], "Si": [[12.152, 12.159, 2.674], [1.648, 0.082, 11.358], [5.156, 3.424, 10.256], [9.284, 0.048, 0.536], [0.402, 10.477, 0.129], [1.123, 12.119, 9.124], [10.943, 12.076, 9.203], [1.542, 6.175, 6.587], [4.952, 4.262, 6.63], [8.369, 3.752, 0.561], [7.326, 11.519, 11.579], [0.448, 9.03, 10.401], [9.774, 9.941, 8.864], [4.974, 7.124, 1.235], [11.536, 6.113, 5.631], [9.386, 6.6, 0.638], [12.039, 7.483, 7.49], [5.093, 1.993, 6.203], [12.094, 6.272, 11.308], [6.7, 5.908, 11.377], [0.296, 9.618, 6.694], [7.49, 10.313, 9.575], [11.021, 3.205, 7.008], [3.634, 1.54, 1.866], [4.393, 8.559, 6.447], [5.306, 9.16, 9.417], [4.951, 7.095, 8.261], [8.652, 1.088, 2.549], [6.045, 5.132, 4.703], [6.932, 9.734, 5.201], [4.388, 4.274, 0.692], [5.458, 10.699, 0.567], [6.42, 2.234, 1.189], [4.937, 8.718, 11.634], [0.828, 4.07, 10.669], [11.306, 7.583, 3.84], [4.558, 0.483, 7.941], [4.001, 10.35, 7.914], [8.842, 9.018, 6.784], [1.535, 10.42, 2.734], [9.995, 1.183, 7.528], [6.505, 3.931, 8.337], [6.601, 0.338, 9.195], [1.733, 9.998, 8.484], [0.419, 2.972, 5.17], [2.87, 3.675, 9.492], [2.606, 7.683, 5.204], [8.904, 6.784, 7.866], [2.996, 11.761, 3.979], [9.569, 9.082, 4.475], [0.494, 2.058, 11.889], [9.632, 5.009, 6.338], [9.334, 3.045, 10.508], [11.155, 4.11, 9.194], [9.469, 3.328, 2.722], [0.87, 9.032, 4.49], [5.311, 7.299, 4.074], [10.556, 1.197, 11.164], [1.956, 7.968, 0.68], [12.064, 6.102, 2.11], [10.686, 10.634, 1.532], [10.861, 6.459, 9.222], [5.908, 12.015, 3.214], [6.99, 9.13, 2.414], [5.67, 1.303, 11.248], [1.072, 2.024, 1.952], [3.294, 5.35, 7.903], [3.844, 0.155, 12.141], [2.905, 5.942, 2.715], [8.106, 2.051, 8.603], [11.88, 3.773, 3.016], [0.909, 0.65, 4.749], [6.978, 6.094, 9.01], [7.424, 2.321, 6.191], [8.176, 4.105, 4.738], [2.507, 1.643, 8.312]]}}, "run_times": ["melt and quenches on learned NEPs in LAMMPS, and an anneal on PET-MAD-S 1.6, 6 runs (109 to 110 atoms): 3,709 to 5,559 s each on 4 vCPUs (AMD EPYC).", "r²SCAN+rVV10 relaxation in VASP, 6 runs (109 to 110 atoms): 346 to 2,165 s each on 16 vCPUs (AMD EPYC, Intel Xeon).", "r²SCAN response to a field in VASP, 3 runs (109 to 110 atoms): 941 to 2,934 s each on 16 vCPUs (AMD EPYC, Intel Xeon).", "r²SCAN+rVV10 force constants in VASP, 3 runs (109 to 110 atoms): 469 to 869 s each on 16 vCPUs (AMD EPYC, Intel Xeon).", "r²SCAN+rVV10 elastic constants in VASP, 6 runs (109 to 110 atoms): 1,008 to 1,402 s each on 16 vCPUs (AMD EPYC).", "HSE06 levels in VASP, 4 runs (109 to 110 atoms): 116 to 123 s each on 16 vCPUs (AMD EPYC, Intel Xeon).", "r²SCAN optical spectrum in VASP, 4 runs (109 to 110 atoms): 347 to 648 s each on 16 vCPUs (AMD EPYC, Intel Xeon).", "r²SCAN response to a field in VASP, with no result: 108 s on 16 vCPUs (AMD EPYC)."]}